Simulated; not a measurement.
{"series": "The ions of Hf(NHMe)X3, in the gas", "what_changes": "the ligand X", "about": "These values are gathered from the members' own records, and the series may have further members that aren't given here. A pair of members is compared in the methods that have both. The methods disagree on it if two put it in opposite orders, each by more than any stated margin, and it's otherwise too close to tell if one is within that margin. Signs are counted likewise. A percentage is null where the mean size is within the margin. Agreement between methods doesn't show that they're right.", "quantities": [{"quantity": "the vertical ionisation energy, in eV", "methods_and_checks": ["Single points in PySCF, in a triple-zeta basis with diffuse functions (quadruple zeta for CCSD(T)), on ωB97X-D3(BJ) structures, with a shared spin–orbit shift and, unless the value is vertical, zero-point energy. A member may never have been made. The check that follows covers only the members that are marked as within it. On 24 measured vertical ionisation energies of transition metals' compounds (d⁰ and d¹⁰ halides and oxides, metallocenes and two carbonyls), ωB97M-V is off by a mean of 0.22 eV (2.3%), which passes the limit of 5% that was set beforehand, as do its trends."], "members": [{"member": "HfCl3(NHMe) (X = Cl)", "ωB97M-V": 9.67, "PBE0-D3(BJ)": 9.48, "r²SCAN-D4": 9.33, "B2GP-PLYP-D3(BJ)": 9.68, "CCSD(T)": 9.78}, {"member": "Hf(NHMe)(NMe2)3 (X = NMe2, dimethylamido)", "ωB97M-V": 7.53, "PBE0-D3(BJ)": 7.09, "r²SCAN-D4": 6.8, "B2GP-PLYP-D3(BJ)": 7.49}, {"member": "Hf(NHMe)(OMe)3 (X = OMe, methoxo)", "ωB97M-V": 8.22, "PBE0-D3(BJ)": 7.98, "r²SCAN-D4": 7.74, "B2GP-PLYP-D3(BJ)": 8.17}], "agreement": {"margin": 0.05, "all methods": {"on_each_member's_sign": {"agree": 3, "disagree": 0}, "on_each_pair's_order": {"agree": 3, "disagree": 0}}, "PBE0-D3(BJ) against ωB97M-V": {"on_each_member's_sign": {"agree": 3, "disagree": 0}, "on_each_pair's_order": {"agree": 3, "disagree": 0}, "mean_difference": -0.29, "mean_absolute_difference_as_percent_of_the_mean_size": 3.4, "mean_absolute_difference_in_changes_between_members_as_percent_of_their_mean_size": 11.7}, "r²SCAN-D4 against ωB97M-V": {"on_each_member's_sign": {"agree": 3, "disagree": 0}, "on_each_pair's_order": {"agree": 3, "disagree": 0}, "mean_difference": -0.517, "mean_absolute_difference_as_percent_of_the_mean_size": 6.1, "mean_absolute_difference_in_changes_between_members_as_percent_of_their_mean_size": 18.2}, "B2GP-PLYP-D3(BJ) against ωB97M-V": {"on_each_member's_sign": {"agree": 3, "disagree": 0}, "on_each_pair's_order": {"agree": 3, "disagree": 0}, "mean_difference": -0.0267, "mean_absolute_difference_as_percent_of_the_mean_size": 0.4, "mean_absolute_difference_in_changes_between_members_as_percent_of_their_mean_size": 2.8}}}, {"quantity": "the adiabatic ionisation energy, in eV", "methods_and_checks": ["Single points in PySCF, in a triple-zeta basis with diffuse functions (quadruple zeta for CCSD(T)), on ωB97X-D3(BJ) structures, with a shared spin–orbit shift and, unless the value is vertical, zero-point energy. A member may never have been made. Each ion has the lowest form that any start reached. Other isomers weren't searched for, and may lie lower. The check that follows covers only the members that are marked as within it. On 23 measured adiabatic ionisation energies of transition metals' compounds (small oxides, carbonyls, Cp compounds and three monofluorides), ωB97M-V is off by a mean of 0.22 eV (2.9%), which passes the limit of 5% that was set beforehand, as do its trends."], "members": [{"member": "HfCl3(NHMe) (X = Cl)", "ωB97M-V": 9.05, "PBE0-D3(BJ)": 8.91, "r²SCAN-D4": 8.84, "B2GP-PLYP-D3(BJ)": 9.06, "CCSD(T)": 9.12}, {"member": "Hf(NHMe)(NMe2)3 (X = NMe2, dimethylamido)", "ωB97M-V": 6.96, "PBE0-D3(BJ)": 6.75, "r²SCAN-D4": 6.59, "B2GP-PLYP-D3(BJ)": 6.9}, {"member": "Hf(NHMe)(OMe)3 (X = OMe, methoxo)", "ωB97M-V": 7.64, "PBE0-D3(BJ)": 7.5, "r²SCAN-D4": 7.38, "B2GP-PLYP-D3(BJ)": 7.58}], "agreement": {"margin": 0.05, "all methods": {"on_each_member's_sign": {"agree": 3, "disagree": 0}, "on_each_pair's_order": {"agree": 3, "disagree": 0}}, "PBE0-D3(BJ) against ωB97M-V": {"on_each_member's_sign": {"agree": 3, "disagree": 0}, "on_each_pair's_order": {"agree": 3, "disagree": 0}, "mean_difference": -0.163, "mean_absolute_difference_as_percent_of_the_mean_size": 2.1, "mean_absolute_difference_in_changes_between_members_as_percent_of_their_mean_size": 3.3}, "r²SCAN-D4 against ωB97M-V": {"on_each_member's_sign": {"agree": 3, "disagree": 0}, "on_each_pair's_order": {"agree": 3, "disagree": 0}, "mean_difference": -0.28, "mean_absolute_difference_as_percent_of_the_mean_size": 3.6, "mean_absolute_difference_in_changes_between_members_as_percent_of_their_mean_size": 7.7}, "B2GP-PLYP-D3(BJ) against ωB97M-V": {"on_each_member's_sign": {"agree": 3, "disagree": 0}, "on_each_pair's_order": {"agree": 3, "disagree": 0}, "mean_difference": -0.0367, "mean_absolute_difference_as_percent_of_the_mean_size": 0.5, "mean_absolute_difference_in_changes_between_members_as_percent_of_their_mean_size": 3.3}}}, {"quantity": "the adiabatic electron affinity, in eV", "methods_and_checks": ["Single points in PySCF, in a triple-zeta basis with diffuse functions (quadruple zeta for CCSD(T)), on ωB97X-D3(BJ) structures, with a shared spin–orbit shift and, unless the value is vertical, zero-point energy. A member may never have been made. Each ion has the lowest form that any start reached. Other isomers weren't searched for, and may lie lower. The check that follows covers only the members that are marked as within it. On 36 measured adiabatic electron affinities of transition metals' compounds (mostly oxides and carbonyls, with only two halides), ωB97M-V is off by a mean of 0.20 eV (9.8%), which passes the limit of 12% that was set beforehand, as do its trends."], "members": [{"member": "HfCl3(NHMe) (X = Cl)", "ωB97M-V": 0.64, "PBE0-D3(BJ)": 0.6, "r²SCAN-D4": 0.62, "B2GP-PLYP-D3(BJ)": 0.56, "CCSD(T)": 0.66}, {"member": "Hf(NHMe)(NMe2)3 (X = NMe2, dimethylamido)", "note": "In ωB97M-V the anion lies above the neutral and a free electron, so it's at best metastable.", "ωB97M-V": -0.74, "PBE0-D3(BJ)": -0.67, "r²SCAN-D4": -0.57, "B2GP-PLYP-D3(BJ)": -0.72}, {"member": "Hf(NHMe)(OMe)3 (X = OMe, methoxo)", "note": "In ωB97M-V the anion lies above the neutral and a free electron, so it's at best metastable.", "ωB97M-V": -0.66, "PBE0-D3(BJ)": -0.51, "r²SCAN-D4": -0.45, "B2GP-PLYP-D3(BJ)": -0.62}], "agreement": {"margin": 0.05, "all methods": {"on_each_member's_sign": {"agree": 3, "disagree": 0}, "on_each_pair's_order": {"agree": 3, "disagree": 0}}, "PBE0-D3(BJ) against ωB97M-V": {"on_each_member's_sign": {"agree": 3, "disagree": 0}, "on_each_pair's_order": {"agree": 3, "disagree": 0}, "mean_difference": 0.06, "mean_absolute_difference_as_percent_of_the_mean_size": 12.7, "mean_absolute_difference_in_changes_between_members_as_percent_of_their_mean_size": 13.8}, "r²SCAN-D4 against ωB97M-V": {"on_each_member's_sign": {"agree": 3, "disagree": 0}, "on_each_pair's_order": {"agree": 3, "disagree": 0}, "mean_difference": 0.12, "mean_absolute_difference_as_percent_of_the_mean_size": 19.6, "mean_absolute_difference_in_changes_between_members_as_percent_of_their_mean_size": 16.7}, "B2GP-PLYP-D3(BJ) against ωB97M-V": {"on_each_member's_sign": {"agree": 3, "disagree": 0}, "on_each_pair's_order": {"agree": 3, "disagree": 0}, "mean_difference": -0.00667, "mean_absolute_difference_as_percent_of_the_mean_size": 6.9, "mean_absolute_difference_in_changes_between_members_as_percent_of_their_mean_size": 8.7}}}, {"quantity": "the peak of the total cross section for ionisation by electrons, in Å²", "methods_and_checks": ["The binary-encounter-Bethe (BEB) model, on PySCF's Hartree–Fock orbitals with its threshold moved to DFT's ionisation energy, or on G₀W₀'s levels from ωB97X-D3(BJ). Both have core potentials beyond Ne. On 1 measured peak cross section of a transition metal's compound, BEB on Hartree–Fock's levels is off by 0.30 Å² (2.0%), but that is too few to judge."], "members": [{"member": "HfCl3(NHMe) (X = Cl)", "BEB on Hartree–Fock's levels": 17.4, "BEB on G₀W₀'s levels": 19.7}, {"member": "Hf(NHMe)(NMe2)3 (X = NMe2, dimethylamido)", "BEB on Hartree–Fock's levels": 32.8, "BEB on G₀W₀'s levels": 37.9}, {"member": "Hf(NHMe)(OMe)3 (X = OMe, methoxo)", "BEB on Hartree–Fock's levels": 21.9, "BEB on G₀W₀'s levels": 25.4}], "agreement": {"BEB on G₀W₀'s levels against BEB on Hartree–Fock's levels": {"on_each_member's_sign": {"agree": 3, "disagree": 0}, "on_each_pair's_order": {"agree": 3, "disagree": 0}, "mean_difference": 3.63, "mean_absolute_difference_as_percent_of_the_mean_size": 15.1, "mean_absolute_difference_in_changes_between_members_as_percent_of_their_mean_size": 18.2}}}, {"quantity": "the mean static electronic polarisability, in Å³", "methods_and_checks": ["ωB97M-V without its VV10 term, in PySCF, with all electrons in x2c-TZVPPall and diffuse functions. The polarisability is the electronic part alone, from the dipole in small static fields. The check that follows covers only the members that are marked as within it. On 16 measured polarisabilities (of hydrides, halides, three metallocenes and OsO4), ωB97M-V is off by a mean of 0.31 Å³ (3.6%), which passes the limit of 6% that was set beforehand, as do its trends."], "members": [{"member": "HfCl3(NHMe) (X = Cl)", "ωB97M-V": 15.2}, {"member": "Hf(NHMe)(NMe2)3 (X = NMe2, dimethylamido)", "ωB97M-V": 25.3}, {"member": "Hf(NHMe)(OMe)3 (X = OMe, methoxo)", "ωB97M-V": 17.3}]}]}